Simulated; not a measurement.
{"formula": "CaSbSe2F", "space_group": "P4/nmm", "property": "Bader charges", "method": {"name": "r²SCAN+rVV10, with Bader's analysis of the density", "program": "our DFT code", "known_error": "In our tests on over 100 crystals, our DFT code's and VASP's mean charges of an element differed by 0.01 e in the median, and by about 0.3 e at most, in perchlorates, where our DFT code's match a calculation with all the electrons."}, "notes": ["Sites are numbered by element in the order of the structure's list, and are given only where an element's atoms differ by 0.05 e or more.", "A Bader charge is not an oxidation state: in a salt it's usually smaller, and in an alloy it also counts how the atoms share the space.", "Our own script averages the atoms' charges, and gives any maximum of the density on a bond between two like atoms of a non-metal or metalloid to those atoms.", "Electrons between the atoms, as in an electride, count as an atom's unless the density has a maximum there.", "The values leave out spin–orbit coupling.", "The remaining notes are on the crystal's structure and ground state.", "The ground state's two gaps alone don't show whether spin–orbit coupling has inverted the bands."], "caution": "The crystal's structure or ground state is in some doubt; see the notes after the results.", "structure": {"origin_choice": 2, "cell": {"a": 3.983, "c": 14.131}, "sites": [["Ca", "2c", 0.25, 0.25, 0.0912], ["Sb", "2c", 0.25, 0.25, 0.6388], ["Se", "2c", 0.25, 0.25, 0.3888], ["Se", "2c", 0.25, 0.25, 0.8182], ["F", "2a", 0.75, 0.25, 0]], "relaxed_in": "r²SCAN+rVV10", "starting_structure": "a calculated one from the Alexandria database"}, "values": {"mean_charges_e": {"Ca": 1.62, "Sb": 1.01, "Se": -0.88, "F": -0.86}, "charges_of_unlike_sites_e": {"Se1": -0.72, "Se2": -1.05}, "mean_basin_volumes_Å3": {"Ca": 12.8, "Sb": 22.7, "Se": 31.8, "F": 13.1}}, "ground_state": {"method": "r²SCAN+rVV10", "program": "our DFT code", "energy_above_hull_meV_per_atom": 22, "magnetic_order": "none"}, "notes_on_the_results": {"notes": ["The remaining notes are on the crystal's structure and ground state.", "The ground state's bands, in r²SCAN+rVV10, touch or overlap only slightly, and that functional can close a real gap."]}, "run_times": {"this_property": ["Our DFT code, r²SCAN+rVV10 single point with Bader charges (10 atoms, 196 k-points): 26 s on 4 vCPUs (AMD EPYC)."]}}